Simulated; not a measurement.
{"formula": "CoCl2", "space_group": "R-3m", "property": "permittivity and refractive index", "units": {}, "notes": ["The starting structure is a measured one from the Crystallography Open Database, with 3 atoms in the primitive cell.", "The ground states with a U are in r²SCAN+U+rVV10 (U = 2.3 eV on Co) and PBE+U (U = 3.32 eV on Co).", "Each ground state has the lowest of a few collinear magnetic orders, which needn't be the real crystal's.", "A method without structure_from relaxed the crystal itself. Its time sums all of its runs on this crystal, with any search of magnetic orders. A method with structure_from starts from that ground state, whose runs its time leaves out, and so does one with relaxed_again_from, which then relaxes the crystal by its own method. Runs on elements and free atoms, which many crystals share, are mostly left out too. Machines differ, so like runs' times can differ severalfold. K-points are counted before symmetry."], "caution": "Some of these results are doubtful; see the notes after them.", "calculated": {"GGAs": [{"method": "BLYP", "program": "our DFT code", "structure_from": "BLYP", "calculation": "the dielectric response", "magnetic_order_of_its_ground_state": "ferromagnetic, undecided", "qualified_as": {"refractive index": "of the electrons alone, at long wavelengths", "birefringence": "of the electrons alone, at long wavelengths; in size"}, "caution": "Some of these results are doubtful; see the notes after them.", "values": {"static permittivity": 4.83, "electronic permittivity": 3.27, "refractive index": 1.81, "birefringence": 0.718}, "details": {"static permittivity": "a mean over directions, with 6.35 along a and 1.8 along c of the calculated R-3m cell", "electronic permittivity": "a mean over directions, with 4.07 along a and 1.69 along c of the calculated R-3m cell", "refractive index": "a mean over directions, with 2.02 along a and 1.3 along c of the calculated R-3m cell"}, "vCPU_hours": 0.88, "longest_run": "Our DFT code, BLYP DFPT Γ-point phonons, permittivity and Born charges with their ground state (3 atoms, 432 k-points, 576-point k-mesh for the field's response in a reduced basis, 1,024-point k-mesh for the sum of the electric susceptibility, spin-polarised): 3.3 min on 16 vCPUs (Intel Xeon)", "notes_on_the_results": {"notes": ["In BLYP, whose gaps are usually too narrow, the least direct gap is only 0.53 eV, so the index and the figures that follow from it may be too large."]}}, {"method": "PBE", "program": "our DFT code", "structure_from": "PBE", "calculation": "the dielectric response", "magnetic_order_of_its_ground_state": "antiferromagnetic, undecided", "qualified_as": {"refractive index": "of the electrons alone, at long wavelengths", "birefringence": "of the electrons alone, at long wavelengths; in size"}, "caution": "Some of these results are doubtful; see the notes after them.", "values": {"static permittivity": 7.21, "electronic permittivity": 5.46, "refractive index": 2.34, "birefringence": 1.03}, "details": {"static permittivity": "a mean over directions, with 9.38 along a and 2.87 along c of the calculated R-3m cell", "electronic permittivity": "a mean over directions, with 6.91 along a and 2.56 along c of the calculated R-3m cell", "refractive index": "a mean over directions, with 2.63 along a and 1.6 along c of the calculated R-3m cell"}, "vCPU_hours": 4.2, "longest_run": "Our DFT code, PBE DFPT Γ-point phonons, permittivity and Born charges with their ground state (6 atoms, 289 k-points, 1,296-point k-mesh for the field's response in a reduced basis, spin-polarised): 16 min on 16 vCPUs (Intel Xeon)", "notes_on_the_results": {"notes": ["In PBE, whose gaps are usually too narrow, the least direct gap is only 0.41 eV, so the index and the figures that follow from it may be too large."]}}, {"method": "PBEsol", "program": "our DFT code", "structure_from": "PBEsol", "calculation": "the dielectric response", "magnetic_order_of_its_ground_state": "antiferromagnetic", "qualified_as": {"refractive index": "of the electrons alone, at long wavelengths", "birefringence": "of the electrons alone, at long wavelengths; in size"}, "caution": "Some of these results are doubtful; see the notes after them.", "values": {"static permittivity": 12.6, "electronic permittivity": 11.5, "refractive index": 3.39, "birefringence": 2.64}, "details": {"static permittivity": "a mean over directions, with 12.9 along a, 21.3 across it in the plane of a and b, and 3.62 normal to that of the calculated P2_1/m cell", "electronic permittivity": "a mean over directions, with 10.8 along a, 20.2 across it in the plane of a and b, and 3.42 normal to that of the calculated P2_1/m cell", "refractive index": "a mean over directions, with 3.29 along a, 4.49 across it in the plane of a and b, and 1.85 normal to that of the calculated P2_1/m cell"}, "vCPU_hours": 6.2, "longest_run": "Our DFT code, PBEsol DFPT Γ-point phonons, permittivity and Born charges with their ground state (12 atoms, 160 k-points, 384-point k-mesh for the field's response in a reduced basis, spin-polarised): 23 min on 16 vCPUs (Intel Xeon)", "notes_on_the_results": {"notes": ["Its relaxed structure has space group P2_1/m.", "In PBEsol, whose gaps are usually too narrow, the least direct gap is only 0.43 eV, so the index and the figures that follow from it may be too large."]}}, {"method": "revPBE", "program": "our DFT code", "structure_from": "revPBE", "calculation": "the dielectric response", "magnetic_order_of_its_ground_state": "ferromagnetic, undecided", "qualified_as": {"refractive index": "of the electrons alone, at long wavelengths", "birefringence": "of the electrons alone, at long wavelengths; in size"}, "caution": "Some of these results are doubtful; see the notes after them.", "values": {"static permittivity": 5.58, "electronic permittivity": 3.75, "refractive index": 1.94, "birefringence": 0.726}, "details": {"static permittivity": "a mean over directions, with 7.26 along a and 2.22 along c of the calculated R-3m cell", "electronic permittivity": "a mean over directions, with 4.61 along a and 2.02 along c of the calculated R-3m cell", "refractive index": "a mean over directions, with 2.15 along a and 1.42 along c of the calculated R-3m cell"}, "vCPU_hours": 0.59, "longest_run": "Our DFT code, revPBE DFPT Γ-point phonons, permittivity and Born charges with their ground state (3 atoms, 400 k-points, 400-point k-mesh for the field's response in a reduced basis, 768-point k-mesh for the sum of the electric susceptibility, spin-polarised): 2.2 min on 16 vCPUs (Intel Xeon)", "notes_on_the_results": {"notes": ["In revPBE, whose gaps are usually too narrow, the least direct gap is only 0.59 eV, so the index and the figures that follow from it may be too large."]}}, {"method": "RPBE", "program": "our DFT code", "structure_from": "RPBE", "calculation": "the dielectric response", "magnetic_order_of_its_ground_state": "ferromagnetic, undecided", "qualified_as": {"refractive index": "of the electrons alone, at long wavelengths", "birefringence": "of the electrons alone, at long wavelengths; in size"}, "caution": "Some of these results are doubtful; see the notes after them.", "values": {"static permittivity": 6.06, "electronic permittivity": 3.88, "refractive index": 1.97, "birefringence": 0.671}, "details": {"static permittivity": "a mean over directions, with 7.82 along a and 2.52 along c of the calculated R-3m cell", "electronic permittivity": "a mean over directions, with 4.7 along a and 2.24 along c of the calculated R-3m cell", "refractive index": "a mean over directions, with 2.17 along a and 1.5 along c of the calculated R-3m cell"}, "vCPU_hours": 0.57, "longest_run": "Our DFT code, RPBE DFPT Γ-point phonons, permittivity and Born charges with their ground state (3 atoms, 500 k-points, 600-point k-mesh for the field's response in a reduced basis, 1,176-point k-mesh for the sum of the electric susceptibility, spin-polarised): 2.1 min on 16 vCPUs (Intel Xeon)", "notes_on_the_results": {"notes": ["In RPBE, whose gaps are usually too narrow, the least direct gap is only 0.64 eV, so the index and the figures that follow from it may be too large."]}}], "GGAs with dispersion forces": [{"method": "PBE+D3", "program": "our DFT code", "structure_from": "PBE+D3", "calculation": "the dielectric response", "magnetic_order_of_its_ground_state": "antiferromagnetic", "qualified_as": {"refractive index": "of the electrons alone, at long wavelengths", "birefringence": "of the electrons alone, at long wavelengths; in size"}, "caution": "Some of these results are doubtful; see the notes after them.", "values": {"static permittivity": 9.42, "electronic permittivity": 7.62, "refractive index": 2.76, "birefringence": 1.17}, "details": {"static permittivity": "a mean over directions, with 12 along a and 4.3 along c of the calculated R-3m cell", "electronic permittivity": "a mean over directions, with 9.58 along a and 3.7 along c of the calculated R-3m cell", "refractive index": "a mean over directions, with 3.1 along a and 1.92 along c of the calculated R-3m cell"}, "vCPU_hours": 2.0, "longest_run": "Our DFT code, PBE+D3 DFPT Γ-point phonons, permittivity and Born charges with their ground state (6 atoms, 432 k-points, 576-point k-mesh for the field's response in a reduced basis, spin-polarised): 7.5 min on 16 vCPUs (AMD EPYC)", "notes_on_the_results": {"notes": ["In PBE+D3, whose gaps are usually too narrow, the least direct gap is only 0.36 eV, so the index and the figures that follow from it may be too large."]}}, {"method": "revPBE+D3", "program": "our DFT code", "structure_from": "revPBE+D3", "calculation": "the dielectric response", "magnetic_order_of_its_ground_state": "antiferromagnetic", "qualified_as": {"refractive index": "of the electrons alone, at long wavelengths", "birefringence": "of the electrons alone, at long wavelengths; in size"}, "caution": "Some of these results are doubtful; see the notes after them.", "values": {"static permittivity": 8.44, "electronic permittivity": 6.49, "refractive index": 2.55, "birefringence": 0.867}, "details": {"static permittivity": "a mean over directions, with 10.4 along a and 4.42 along c of the calculated R-3m cell", "electronic permittivity": "a mean over directions, with 7.86 along a and 3.75 along c of the calculated R-3m cell", "refractive index": "a mean over directions, with 2.8 along a and 1.94 along c of the calculated R-3m cell"}, "vCPU_hours": 1.2, "longest_run": "Our DFT code, revPBE+D3 DFPT Γ-point phonons, permittivity and Born charges with their ground state (6 atoms, 432 k-points, 576-point k-mesh for the field's response in a reduced basis, 1,024-point k-mesh for the sum of the electric susceptibility, spin-polarised): 4.3 min on 16 vCPUs (Intel Xeon)", "notes_on_the_results": {"notes": ["In revPBE+D3, whose gaps are usually too narrow, the least direct gap is only 0.48 eV, so the index and the figures that follow from it may be too large."]}}], "meta-GGAs": [{"method": "r²SCAN+D3, with HSE06's ε∞", "program": "our DFT code", "structure_from": "r²SCAN+D3", "calculation": "the dielectric response", "magnetic_order_of_its_ground_state": "antiferromagnetic", "caution": "Some of these results are doubtful; see the notes after them.", "values": {"static permittivity": 5.39}, "details": {"static permittivity": "a mean over directions, with 6.29 along a and 3.6 along c of the calculated R-3m cell"}, "vCPU_hours": 15, "longest_run": "Our DFT code, HSE06 DFPT permittivity and Born charges with their ground state (6 atoms, 49 k-points, 64-point k-mesh for the field's response in a reduced basis, 280-point k-mesh for the sum of the electric susceptibility, 4×4×4 k-mesh for the exact exchange in that response, spin-polarised): 27 min on 32 vCPUs (AMD EPYC)", "time_is_shared_with": ["HSE06"]}, {"method": "r²SCAN+D4, with HSE06's ε∞", "program": "our DFT code", "structure_from": "r²SCAN+D4", "calculation": "the dielectric response", "magnetic_order_of_its_ground_state": "antiferromagnetic", "values": {"static permittivity": 5.37}, "details": {"static permittivity": "a mean over directions, with 6.29 along a and 3.54 along c of the calculated R-3m cell"}, "vCPU_hours": 15, "longest_run": "Our DFT code, HSE06 DFPT permittivity and Born charges with their ground state (6 atoms, 49 k-points, 64-point k-mesh for the field's response in a reduced basis, 280-point k-mesh for the sum of the electric susceptibility, 4×4×4 k-mesh for the exact exchange in that response, spin-polarised): 26 min on 32 vCPUs (AMD EPYC)", "time_is_shared_with": ["HSE06"]}, {"method": "r²SCAN+rVV10, with HSE06's ε∞", "program": "our DFT code", "structure_from": "r²SCAN+rVV10", "calculation": "the dielectric response", "magnetic_order_of_its_ground_state": "antiferromagnetic", "values": {"static permittivity": 5.4}, "details": {"static permittivity": "a mean over directions, with 6.27 along a and 3.64 along c of the calculated R-3m cell"}, "vCPU_hours": 13, "longest_run": "Our DFT code, HSE06 DFPT permittivity and Born charges with their ground state (6 atoms, 49 k-points, 64-point k-mesh for the field's response in a reduced basis, 280-point k-mesh for the sum of the electric susceptibility, 4×4×4 k-mesh for the exact exchange in that response, spin-polarised): 22 min on 32 vCPUs (AMD EPYC)", "time_is_shared_with": ["HSE06"]}, {"method": "r²SCAN, with HSE06's ε∞", "program": "our DFT code", "structure_from": "r²SCAN", "calculation": "the dielectric response", "magnetic_order_of_its_ground_state": "antiferromagnetic", "values": {"static permittivity": 5.23}, "details": {"static permittivity": "a mean over directions, with 6.19 along a and 3.29 along c of the calculated R-3m cell"}, "vCPU_hours": 18, "longest_run": "Our DFT code, HSE06 DFPT permittivity and Born charges with their ground state (6 atoms, 49 k-points, 64-point k-mesh for the field's response in a reduced basis, 280-point k-mesh for the sum of the electric susceptibility, 4×4×4 k-mesh for the exact exchange in that response, spin-polarised): 32 min on 32 vCPUs (AMD EPYC)", "time_is_shared_with": ["HSE06"]}], "functionals with a Hubbard U": [{"method": "PBE+U", "program": "our DFT code", "structure_from": "PBE+U", "calculation": "the dielectric response", "magnetic_order_of_its_ground_state": "ferromagnetic, undecided", "qualified_as": {"refractive index": "of the electrons alone, at long wavelengths", "birefringence": "of the electrons alone, at long wavelengths; in size"}, "values": {"static permittivity": 5.22, "electronic permittivity": 3.18, "refractive index": 1.78, "birefringence": 0.341}, "details": {"static permittivity": "a mean over directions, with 6.45 along a and 2.74 along c of the calculated R-3m cell", "electronic permittivity": "a mean over directions, with 3.58 along a and 2.4 along c of the calculated R-3m cell", "refractive index": "a mean over directions, with 1.89 along a and 1.55 along c of the calculated R-3m cell"}, "vCPU_hours": 0.26, "longest_run": "Our DFT code, PBE+U DFPT Γ-point phonons, permittivity and Born charges with their ground state (3 atoms, 196 k-points, 256-point k-mesh for the field's response in a reduced basis, spin-polarised): 3.9 min on 4 vCPUs (Intel Xeon)"}, {"method": "PBEsol+U", "program": "our DFT code", "relaxed_again_from": "r²SCAN+U+rVV10", "calculation": "the dielectric response", "magnetic_order_of_its_ground_state": "antiferromagnetic", "qualified_as": {"static permittivity": "on the crystal relaxed again in that, with a U of 3.32 eV on Co; relaxed again to a c axis 7% longer than its ground state's", "electronic permittivity": "on the crystal relaxed again in that, with a U of 3.32 eV on Co; relaxed again to a c axis 7% longer than its ground state's", "refractive index": "of the electrons alone, at long wavelengths, on the crystal relaxed again in that, with a U of 3.32 eV on Co; relaxed again to a c axis 7% longer than its ground state's", "birefringence": "of the electrons alone, at long wavelengths, on the crystal relaxed again in that, with a U of 3.32 eV on Co; relaxed again to a c axis 7% longer than its ground state's; in size"}, "caution": "Some of these results are doubtful; see the notes after them.", "values": {"static permittivity": 5.38, "electronic permittivity": 3.62, "refractive index": 1.9, "birefringence": 0.329}, "details": {"static permittivity": "a mean over directions, with 6.46 along a and 3.21 along c of the calculated R-3m cell", "electronic permittivity": "a mean over directions, with 4.02 along a and 2.81 along c of the calculated R-3m cell", "refractive index": "a mean over directions, with 2 along a and 1.68 along c of the calculated R-3m cell"}, "vCPU_hours": 0.49, "longest_run": "Our DFT code, PBEsol+U DFPT Γ-point phonons, permittivity and Born charges with their ground state (6 atoms, 128 k-points, 128-point k-mesh for the field's response in a reduced basis, spin-polarised): 79 s on 16 vCPUs (Intel Xeon)", "notes_on_the_results": {"notes": ["In PBEsol+U the crystal relaxed again to a c axis 7% longer than its ground state's. So a difference from a value for the ground state's structure may be partly the structure's."]}}, {"method": "PBEsol+U", "program": "VASP 6.6.1", "relaxed_again_from": "r²SCAN+U+rVV10", "calculation": "the dielectric response", "magnetic_order_of_its_ground_state": "antiferromagnetic", "qualified_as": {"static permittivity": "on the crystal relaxed again in that", "electronic permittivity": "on the crystal relaxed again in that", "refractive index": "of the electrons alone, at long wavelengths, on the crystal relaxed again in that", "birefringence": "of the electrons alone, at long wavelengths, on the crystal relaxed again in that; in size"}, "notes": ["VASP calculated the response to a field by perturbation theory, and the vibrations at Γ from displacements in PBEsol+U, for the crystal as our DFT code relaxed it, in its magnetic order."], "values": {"static permittivity": 5.26, "electronic permittivity": 3.58, "refractive index": 1.89, "birefringence": 0.322}, "details": {"static permittivity": "a mean over directions, with 6.29 along a and 3.21 along c of the calculated R-3m cell", "electronic permittivity": "a mean over directions, with 3.98 along a and 2.79 along c of the calculated R-3m cell", "refractive index": "a mean over directions, with 1.99 along a and 1.67 along c of the calculated R-3m cell"}}, {"method": "r²SCAN+U+rVV10 with independent particles and r²SCAN+U+rVV10's gap", "program": "our DFT code", "structure_from": "r²SCAN+U+rVV10", "calculation": "an absorption spectrum", "magnetic_order_of_its_ground_state": "antiferromagnetic", "qualified_as": {"electronic permittivity": "a mean over directions"}, "values": {"electronic permittivity": 3.83}, "vCPU_hours": 0.22, "longest_run": "Our DFT code, r²SCAN+U+rVV10 single point with independent-particle optics (6 atoms, 392 k-points, 35 empty bands, spin-polarised): 2.9 min on 4 vCPUs (Intel Xeon)", "time_is_shared_with": ["r²SCAN+U+rVV10 with independent particles and r²SCAN+U+rVV10's gap, at 589 nm", "r²SCAN+U+rVV10 with independent particles and r²SCAN+U+rVV10's gap, at long wavelengths"]}, {"method": "r²SCAN+U+rVV10 with independent particles and r²SCAN+U+rVV10's gap, at 589 nm", "program": "our DFT code", "structure_from": "r²SCAN+U+rVV10", "calculation": "an absorption spectrum", "magnetic_order_of_its_ground_state": "antiferromagnetic", "qualified_as": {"refractive index": "a mean over directions", "birefringence": "in size"}, "values": {"refractive index": 2.01, "birefringence": 0.0844}, "vCPU_hours": 0.22, "longest_run": "Our DFT code, r²SCAN+U+rVV10 single point with independent-particle optics (6 atoms, 392 k-points, 35 empty bands, spin-polarised): 2.9 min on 4 vCPUs (Intel Xeon)", "time_is_shared_with": ["r²SCAN+U+rVV10 with independent particles and r²SCAN+U+rVV10's gap", "r²SCAN+U+rVV10 with independent particles and r²SCAN+U+rVV10's gap, at long wavelengths"]}, {"method": "r²SCAN+U+rVV10 with independent particles and r²SCAN+U+rVV10's gap, at long wavelengths", "program": "our DFT code", "structure_from": "r²SCAN+U+rVV10", "calculation": "an absorption spectrum", "magnetic_order_of_its_ground_state": "antiferromagnetic", "qualified_as": {"refractive index": "a mean over directions", "birefringence": "in size"}, "values": {"refractive index": 1.96, "birefringence": 0.0742}, "vCPU_hours": 0.22, "longest_run": "Our DFT code, r²SCAN+U+rVV10 single point with independent-particle optics (6 atoms, 392 k-points, 35 empty bands, spin-polarised): 2.9 min on 4 vCPUs (Intel Xeon)", "time_is_shared_with": ["r²SCAN+U+rVV10 with independent particles and r²SCAN+U+rVV10's gap", "r²SCAN+U+rVV10 with independent particles and r²SCAN+U+rVV10's gap, at 589 nm"]}, {"method": "r²SCAN+U+rVV10, with HSE06's ε∞", "program": "our DFT code", "structure_from": "r²SCAN+U+rVV10", "calculation": "the dielectric response", "magnetic_order_of_its_ground_state": "antiferromagnetic", "caution": "Some of these results are doubtful; see the notes after them.", "values": {"static permittivity": 5.45}, "details": {"static permittivity": "a mean over directions, with 6.35 along a and 3.64 along c of the calculated R-3m cell"}, "vCPU_hours": 1.6, "longest_run": "Our DFT code, HSE06 DFPT permittivity and Born charges with their ground state (6 atoms, 16 k-points, spin-polarised): 1.9 min on 16 vCPUs (Intel Xeon)", "time_is_shared_with": ["HSE06"], "notes_on_the_results": {"notes": ["The field's k-mesh was a little too coarse. So the response is corrected by half of the change that PBEsol+U shows from that mesh to a converged one, since HSE06's electronic permittivity changed by about that share in our tests."]}}, {"method": "r²SCAN+U+rVV10, with HSE06's ε∞", "program": "VASP 6.6.1", "structure_from": "r²SCAN+U+rVV10", "calculation": "the dielectric response", "magnetic_order_of_its_ground_state": "antiferromagnetic", "qualified_as": {"static permittivity": "with our DFT code's ε∞"}, "notes": ["The repeat took the electronic permittivity from our DFT code, so it doesn't test that."], "values": {"static permittivity": 5.4}, "details": {"static permittivity": "a mean over directions, with 6.28 along a and 3.64 along c of the calculated R-3m cell"}}], "hybrid functionals": [{"method": "B3LYP", "program": "our DFT code", "structure_from": "B3LYP", "calculation": "the dielectric response", "magnetic_order_of_its_ground_state": "antiferromagnetic, undecided", "qualified_as": {"refractive index": "of the electrons alone, at long wavelengths", "birefringence": "of the electrons alone, at long wavelengths; in size"}, "caution": "Some of these results are doubtful; see the notes after them.", "values": {"static permittivity": 4.31, "electronic permittivity": 2.53, "refractive index": 1.59, "birefringence": 0.329}, "details": {"static permittivity": "a mean over directions, with 5.43 along a and 2.06 along c of the calculated R-3m cell", "electronic permittivity": "a mean over directions, with 2.87 along a and 1.86 along c of the calculated R-3m cell", "refractive index": "a mean over directions, with 1.69 along a and 1.37 along c of the calculated R-3m cell"}, "vCPU_hours": 10.0, "longest_run": "Our DFT code, B3LYP DFPT Γ-point phonons with their ground state (6 atoms, 49 k-points, spin-polarised): 17 min on 32 vCPUs (AMD EPYC)"}, {"method": "HSE06", "program": "our DFT code", "structure_from": "r²SCAN+U+rVV10", "calculation": "the dielectric response", "magnetic_order_of_its_ground_state": "antiferromagnetic", "qualified_as": {"electronic permittivity": "on the structure from r²SCAN+U+rVV10", "refractive index": "on the structure from r²SCAN+U+rVV10, of the electrons alone, at long wavelengths", "birefringence": "on the structure from r²SCAN+U+rVV10, of the electrons alone, at long wavelengths; in size"}, "caution": "Some of these results are doubtful; see the notes after them.", "values": {"electronic permittivity": 3.41, "refractive index": 1.85, "birefringence": 0.192}, "details": {"electronic permittivity": "a mean over directions, with 3.65 along a and 2.95 along c of the calculated R-3m cell", "refractive index": "a mean over directions, with 1.91 along a and 1.72 along c of the calculated R-3m cell"}, "vCPU_hours": 0.54, "longest_run": "Our DFT code, HSE06 DFPT permittivity and Born charges with their ground state (6 atoms, 16 k-points, spin-polarised): 1.9 min on 16 vCPUs (Intel Xeon)", "time_is_shared_with": ["r²SCAN+U+rVV10, with HSE06's ε∞"], "notes_on_the_results": {"notes": ["The field's k-mesh was a little too coarse. So the response is corrected by half of the change that PBEsol+U shows from that mesh to a converged one, since HSE06's electronic permittivity changed by about that share in our tests."]}}, {"method": "HSE06", "program": "our DFT code", "structure_from": "HSE06", "calculation": "the dielectric response", "magnetic_order_of_its_ground_state": "antiferromagnetic, undecided", "qualified_as": {"refractive index": "of the electrons alone, at long wavelengths", "birefringence": "of the electrons alone, at long wavelengths; in size"}, "values": {"static permittivity": 4.81, "electronic permittivity": 2.96, "refractive index": 1.72, "birefringence": 0.271}, "details": {"static permittivity": "a mean over directions, with 5.85 along a and 2.73 along c of the calculated R-3m cell", "electronic permittivity": "a mean over directions, with 3.26 along a and 2.36 along c of the calculated R-3m cell", "refractive index": "a mean over directions, with 1.81 along a and 1.53 along c of the calculated R-3m cell"}, "vCPU_hours": 36, "longest_run": "Our DFT code, HSE06 DFPT permittivity and Born charges with their ground state (6 atoms, 49 k-points, 64-point k-mesh for the field's response in a reduced basis, 280-point k-mesh for the sum of the electric susceptibility, 4×4×4 k-mesh for the exact exchange in that response, spin-polarised): 55 min on 32 vCPUs (AMD EPYC)"}, {"method": "HSE06", "program": "our DFT code", "structure_from": "r²SCAN", "calculation": "the dielectric response", "magnetic_order_of_its_ground_state": "antiferromagnetic", "qualified_as": {"electronic permittivity": "on the structure from r²SCAN", "refractive index": "on the structure from r²SCAN, of the electrons alone, at long wavelengths", "birefringence": "on the structure from r²SCAN, of the electrons alone, at long wavelengths; in size"}, "values": {"electronic permittivity": 3.27, "refractive index": 1.81, "birefringence": 0.225}, "details": {"electronic permittivity": "a mean over directions, with 3.53 along a and 2.74 along c of the calculated R-3m cell", "refractive index": "a mean over directions, with 1.88 along a and 1.65 along c of the calculated R-3m cell"}, "vCPU_hours": 17, "longest_run": "Our DFT code, HSE06 DFPT permittivity and Born charges with their ground state (6 atoms, 49 k-points, 64-point k-mesh for the field's response in a reduced basis, 280-point k-mesh for the sum of the electric susceptibility, 4×4×4 k-mesh for the exact exchange in that response, spin-polarised): 32 min on 32 vCPUs (AMD EPYC)", "time_is_shared_with": ["r²SCAN, with HSE06's ε∞"]}, {"method": "HSE06", "program": "our DFT code", "structure_from": "r²SCAN+rVV10", "calculation": "the dielectric response", "magnetic_order_of_its_ground_state": "antiferromagnetic", "qualified_as": {"electronic permittivity": "on the structure from r²SCAN+rVV10", "refractive index": "on the structure from r²SCAN+rVV10, of the electrons alone, at long wavelengths", "birefringence": "on the structure from r²SCAN+rVV10, of the electrons alone, at long wavelengths; in size"}, "values": {"electronic permittivity": 3.44, "refractive index": 1.86, "birefringence": 0.196}, "details": {"electronic permittivity": "a mean over directions, with 3.68 along a and 2.97 along c of the calculated R-3m cell", "refractive index": "a mean over directions, with 1.92 along a and 1.72 along c of the calculated R-3m cell"}, "vCPU_hours": 12, "longest_run": "Our DFT code, HSE06 DFPT permittivity and Born charges with their ground state (6 atoms, 49 k-points, 64-point k-mesh for the field's response in a reduced basis, 280-point k-mesh for the sum of the electric susceptibility, 4×4×4 k-mesh for the exact exchange in that response, spin-polarised): 22 min on 32 vCPUs (AMD EPYC)", "time_is_shared_with": ["r²SCAN+rVV10, with HSE06's ε∞"]}, {"method": "HSE06", "program": "our DFT code", "structure_from": "r²SCAN+D3", "calculation": "the dielectric response", "magnetic_order_of_its_ground_state": "antiferromagnetic", "qualified_as": {"electronic permittivity": "on the structure from r²SCAN+D3", "refractive index": "on the structure from r²SCAN+D3, of the electrons alone, at long wavelengths", "birefringence": "on the structure from r²SCAN+D3, of the electrons alone, at long wavelengths; in size"}, "values": {"electronic permittivity": 3.42, "refractive index": 1.85, "birefringence": 0.199}, "details": {"electronic permittivity": "a mean over directions, with 3.67 along a and 2.94 along c of the calculated R-3m cell", "refractive index": "a mean over directions, with 1.91 along a and 1.72 along c of the calculated R-3m cell"}, "vCPU_hours": 14, "longest_run": "Our DFT code, HSE06 DFPT permittivity and Born charges with their ground state (6 atoms, 49 k-points, 64-point k-mesh for the field's response in a reduced basis, 280-point k-mesh for the sum of the electric susceptibility, 4×4×4 k-mesh for the exact exchange in that response, spin-polarised): 27 min on 32 vCPUs (AMD EPYC)", "time_is_shared_with": ["r²SCAN+D3, with HSE06's ε∞"]}, {"method": "HSE06", "program": "our DFT code", "structure_from": "r²SCAN+D4", "calculation": "the dielectric response", "magnetic_order_of_its_ground_state": "antiferromagnetic", "qualified_as": {"electronic permittivity": "on the structure from r²SCAN+D4", "refractive index": "on the structure from r²SCAN+D4, of the electrons alone, at long wavelengths", "birefringence": "on the structure from r²SCAN+D4, of the electrons alone, at long wavelengths; in size"}, "values": {"electronic permittivity": 3.39, "refractive index": 1.84, "birefringence": 0.204}, "details": {"electronic permittivity": "a mean over directions, with 3.64 along a and 2.9 along c of the calculated R-3m cell", "refractive index": "a mean over directions, with 1.91 along a and 1.7 along c of the calculated R-3m cell"}, "vCPU_hours": 14, "longest_run": "Our DFT code, HSE06 DFPT permittivity and Born charges with their ground state (6 atoms, 49 k-points, 64-point k-mesh for the field's response in a reduced basis, 280-point k-mesh for the sum of the electric susceptibility, 4×4×4 k-mesh for the exact exchange in that response, spin-polarised): 26 min on 32 vCPUs (AMD EPYC)", "time_is_shared_with": ["r²SCAN+D4, with HSE06's ε∞"]}, {"method": "HSE06+D3", "program": "our DFT code", "structure_from": "HSE06+D3", "calculation": "the dielectric response", "magnetic_order_of_its_ground_state": "antiferromagnetic, undecided", "qualified_as": {"refractive index": "of the electrons alone, at long wavelengths", "birefringence": "of the electrons alone, at long wavelengths; in size"}, "caution": "Some of these results are doubtful; see the notes after them.", "values": {"static permittivity": 5.44, "electronic permittivity": 3.45, "refractive index": 1.86, "birefringence": 0.193}, "details": {"static permittivity": "a mean over directions, with 6.33 along a and 3.67 along c of the calculated R-3m cell", "electronic permittivity": "a mean over directions, with 3.68 along a and 2.98 along c of the calculated R-3m cell", "refractive index": "a mean over directions, with 1.92 along a and 1.73 along c of the calculated R-3m cell"}, "vCPU_hours": 22, "longest_run": "Our DFT code, HSE06+D3 DFPT Γ-point phonons with their ground state (6 atoms, 64 k-points, spin-polarised): 34 min on 16 vCPUs (AMD EPYC)"}, {"method": "HSEsol", "program": "our DFT code", "structure_from": "HSEsol", "calculation": "the dielectric response", "magnetic_order_of_its_ground_state": "antiferromagnetic, undecided", "qualified_as": {"refractive index": "of the electrons alone, at long wavelengths", "birefringence": "of the electrons alone, at long wavelengths; in size"}, "values": {"static permittivity": 4.97, "electronic permittivity": 3.26, "refractive index": 1.8, "birefringence": 0.259}, "details": {"static permittivity": "a mean over directions, with 5.91 along a and 3.09 along c of the calculated R-3m cell", "electronic permittivity": "a mean over directions, with 3.56 along a and 2.65 along c of the calculated R-3m cell", "refractive index": "a mean over directions, with 1.89 along a and 1.63 along c of the calculated R-3m cell"}, "vCPU_hours": 45, "longest_run": "Our DFT code, HSEsol DFPT permittivity and Born charges with their ground state (6 atoms, 49 k-points, 64-point k-mesh for the field's response in a reduced basis, 280-point k-mesh for the sum of the electric susceptibility, 4×4×4 k-mesh for the exact exchange in that response, spin-polarised): 62 min on 32 vCPUs (Intel Xeon)"}, {"method": "PBE0", "program": "our DFT code", "structure_from": "PBE0", "calculation": "the dielectric response", "magnetic_order_of_its_ground_state": "antiferromagnetic, undecided", "qualified_as": {"refractive index": "of the electrons alone, at long wavelengths", "birefringence": "of the electrons alone, at long wavelengths; in size"}, "values": {"static permittivity": 4.81, "electronic permittivity": 2.95, "refractive index": 1.72, "birefringence": 0.27}, "details": {"static permittivity": "a mean over directions, with 5.85 along a and 2.73 along c of the calculated R-3m cell", "electronic permittivity": "a mean over directions, with 3.25 along a and 2.35 along c of the calculated R-3m cell", "refractive index": "a mean over directions, with 1.8 along a and 1.53 along c of the calculated R-3m cell"}, "vCPU_hours": 13, "longest_run": "Our DFT code, PBE0 DFPT Γ-point phonons with their ground state (6 atoms, 64 k-points, spin-polarised): 22 min on 32 vCPUs (AMD EPYC)"}, {"method": "r²SCAN+U+rVV10 with independent particles and HSE06's gap", "program": "our DFT code", "structure_from": "r²SCAN+U+rVV10", "calculation": "an absorption spectrum", "magnetic_order_of_its_ground_state": "antiferromagnetic", "qualified_as": {"electronic permittivity": "a mean over directions"}, "values": {"electronic permittivity": 3.54}, "vCPU_hours": 0.46, "longest_run": "Our DFT code, r²SCAN+U+rVV10 single point with independent-particle optics (6 atoms, 392 k-points, 35 empty bands, spin-polarised): 2.8 min on 4 vCPUs (Intel Xeon)", "time_is_shared_with": ["r²SCAN+U+rVV10 with independent particles and HSE06's gap, at 589 nm", "r²SCAN+U+rVV10 with independent particles and HSE06's gap, at long wavelengths"]}, {"method": "r²SCAN+U+rVV10 with independent particles and HSE06's gap, at 589 nm", "program": "our DFT code", "structure_from": "r²SCAN+U+rVV10", "calculation": "an absorption spectrum", "magnetic_order_of_its_ground_state": "antiferromagnetic", "qualified_as": {"refractive index": "a mean over directions", "birefringence": "in size"}, "values": {"refractive index": 1.92, "birefringence": 0.071}, "vCPU_hours": 0.46, "longest_run": "Our DFT code, r²SCAN+U+rVV10 single point with independent-particle optics (6 atoms, 392 k-points, 35 empty bands, spin-polarised): 2.8 min on 4 vCPUs (Intel Xeon)", "time_is_shared_with": ["r²SCAN+U+rVV10 with independent particles and HSE06's gap", "r²SCAN+U+rVV10 with independent particles and HSE06's gap, at long wavelengths"]}, {"method": "r²SCAN+U+rVV10 with independent particles and HSE06's gap, at long wavelengths", "program": "our DFT code", "structure_from": "r²SCAN+U+rVV10", "calculation": "an absorption spectrum", "magnetic_order_of_its_ground_state": "antiferromagnetic", "qualified_as": {"refractive index": "a mean over directions", "birefringence": "in size"}, "values": {"refractive index": 1.88, "birefringence": 0.065}, "vCPU_hours": 0.46, "longest_run": "Our DFT code, r²SCAN+U+rVV10 single point with independent-particle optics (6 atoms, 392 k-points, 35 empty bands, spin-polarised): 2.8 min on 4 vCPUs (Intel Xeon)", "time_is_shared_with": ["r²SCAN+U+rVV10 with independent particles and HSE06's gap", "r²SCAN+U+rVV10 with independent particles and HSE06's gap, at 589 nm"]}], "GW and the Bethe–Salpeter equation": [{"method": "r²SCAN+U+rVV10 with independent particles and G₀W₀'s gap", "program": "Our DFT code; VASP 6.6.1", "structure_from": "r²SCAN+U+rVV10", "calculation": "an absorption spectrum", "magnetic_order_of_its_ground_state": "antiferromagnetic", "qualified_as": {"electronic permittivity": "a mean over directions"}, "values": {"electronic permittivity": 3.76}}, {"method": "r²SCAN+U+rVV10 with independent particles and G₀W₀'s gap, at 589 nm", "program": "Our DFT code; VASP 6.6.1", "structure_from": "r²SCAN+U+rVV10", "calculation": "an absorption spectrum", "magnetic_order_of_its_ground_state": "antiferromagnetic", "qualified_as": {"refractive index": "a mean over directions", "birefringence": "in size"}, "notes": ["A shift to G₀W₀'s gap, with no excitons to draw the absorption back down, tends to make the index and its dispersion too low, most where the gap is wide."], "values": {"refractive index": 1.99, "birefringence": 0.0809}}, {"method": "r²SCAN+U+rVV10 with independent particles and G₀W₀'s gap, at long wavelengths", "program": "Our DFT code; VASP 6.6.1", "structure_from": "r²SCAN+U+rVV10", "calculation": "an absorption spectrum", "magnetic_order_of_its_ground_state": "antiferromagnetic", "qualified_as": {"refractive index": "a mean over directions", "birefringence": "in size"}, "notes": ["A shift to G₀W₀'s gap, with no excitons to draw the absorption back down, tends to make the index and its dispersion too low, most where the gap is wide."], "values": {"refractive index": 1.94, "birefringence": 0.0719}}]}, "without_a_value": [{"methods": ["the dielectric response, on r²SCANh in our DFT code"], "why": "It ran, and gave no value of this that we count. Its report says: A magnet's response isn't set up here in r²SCANh."}, {"methods": ["the dielectric response, on r²SCAN0 in our DFT code"], "why": "It ran, and gave no value of this that we count. Its report says: A magnet's response isn't set up here in r²SCAN0."}, {"methods": ["the dielectric response, on LDA in our DFT code"], "why": "Our set-up doesn't run it: A permittivity needs an insulator, and this crystal has no gap, or almost none. That goes by its ground state in LDA, and not by the real crystal."}, {"methods": ["the electrons' response (functional: pbesol)"], "why": "It ran, and gave no value of this that we count. Its report says: This tool's values are printed only as calculated, and are too unsure to count as results. In PBEsol the least direct gap is under our limit of 0.3 eV, below which the response to a field may not be converged."}, {"methods": ["the electrons' response (functional: r2scan)"], "why": "Our set-up doesn't run it: The response to a field isn't set up here in r²SCAN for a magnet."}], "notes_on_the_results": {"notes_on_several_methods": [{"methods": ["BLYP", "revPBE", "RPBE", "B3LYP"], "note": "Its relaxation moved far from the starting structure, so its bonding may differ from the real crystal's."}, {"methods": ["BLYP", "revPBE", "RPBE", "B3LYP"], "note": "Its layers, chains or molecules are all but unbound in this functional, so its volume probably depends on where the relaxation stopped."}, {"methods": ["PBE+D3", "revPBE+D3", "r²SCAN+D3, with HSE06's ε∞", "HSE06 in our DFT code, on the structure from r²SCAN+D3", "HSE06+D3"], "note": "D3's coefficients change steeply with this crystal's size, which may have given it a false cell, energy, modulus or magnetic order."}]}}